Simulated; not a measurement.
{"formula": "ZnZrNb2O8", "space_group": "P2", "property": "point defect", "of": {"defect": "O vacancy", "site": ["O", "2e", 0.285, 0.8039, 0.8114]}, "method": {"name": "DD-RSH-CAM supercell at one k-point, with the atoms held where r²SCAN left them after a search in PBEsol, and corrected for its size", "program": "VASP 6.6.1, with our DFT code for the band gap and the permittivities, and pydefect 0.10.1 for the correction", "known_error": "Seven anion vacancies' levels were 0.2 eV from measured ones on average."}, "notes": ["VASP then ran DD-RSH-CAM on three of the defect's structures and on the perfect cell, with the atoms held. Those are the states that were stable in r²SCAN or might become so, and the hybrid hasn't tested any other charge. The valence-band top is the perfect cell's highest level, moved by r²SCAN's step from its k-point to the true top, and the gap of 5.8 eV is DD-RSH-CAM's by our DFT code. DD-RSH-CAM's share of exact exchange falls from 100% at short range to 20% at long range, which is the inverse of the crystal's electronic permittivity, and is half way between at 0.3 Å. Where a band edge is made of d levels whose shell isn't full, DD-RSH-CAM's gap can be far too wide: by 1 to 3 eV in the monoxides from MnO to NiO (Liu et al., 2020, J. Phys.: Condens. Matter 32, 015502). In our tests it is 0.7 eV too wide in TiO₂, whose shell is empty, and in LiCoO₂, whose cobalt has no moment, it is 6.5 eV where HSE06 gives 4.2.", "The remaining notes are on the crystal's structure and ground state.", "In a wide-gap oxide of Ti, V, Nb, Ta, Mo or W, the gap in r²SCAN is typically 0 to 15% below the measured edge of absorption, by our tests."], "caution": "Some of these results are doubtful; see the notes after them.", "values": {"host_band_gap_eV": 5.82, "stable_charges": [2, 1, 0], "further_charges_may_be_stable": true, "transition_levels": [{"charges": "+2/+1", "above_valence_band_eV": 4.18, "below_conduction_band_eV": 1.63}, {"charges": "+1/0", "above_valence_band_eV": 4.52, "below_conduction_band_eV": 1.29}]}, "structure": {"cell": {"a": 4.822, "b": 5.733, "c": 5.06, "beta": 91.12}, "sites": [["Zn", "1a", 0, 0, 0], ["Zr", "1b", 0, 0.3766, 0.5], ["Nb", "1c", 0.5, 0.5244, 0], ["Nb", "1d", 0.5, 0.8899, 0.5], ["O", "2e", 0.233, 0.0843, 0.3406], ["O", "2e", 0.2424, 0.3191, 0.838], ["O", "2e", 0.2771, 0.5901, 0.3168], ["O", "2e", 0.285, 0.8039, 0.8114]], "relaxed_in": "r²SCAN", "starting_structure": "a calculated one from the Materials Project"}, "ground_state": {"method": "r²SCAN", "program": "our DFT code", "energy_above_hull_meV_per_atom": 17, "magnetic_order": "none"}, "notes_on_the_results": {"notes": ["Charges from +2 to 0 were calculated, in a supercell of 96 atoms whose images lie 11.2 Å apart. There, at one mean-value k-point, away from Γ, VASP relaxed eight defect structures with PBEsol, and then, with r²SCAN, the best at each charge that the defect held. A relaxation stops, often at its first step in the second functional, once it is predicted to gain under 4 meV more in the first or 8 meV in the second, and that gain is counted. One that runs out of steps may have up to 50 meV left. The size correction (after Kumagai and Oba) uses a static permittivity of 22 to 45 by axis. Of three sites it is on the one that is lowest at a charge of +2, by 0.04 and 0.30 eV in PBEsol. Its other charges were started only there, and on another site its levels may differ. Of the four sites that O has, only three were calculated.", "As the Fermi level rises through the gap, the defect's charge goes from +2 to +1, then 0. (+2/+1) lies 4.18 eV above the valence-band top and 1.63 eV below the conduction-band bottom. (+1/0) lies 4.52 eV above the valence-band top and 1.29 eV below the conduction-band bottom. No negative state was found to be stable in the gap.", "Counting from the valence-band top, the study from r²SCAN's energies, in HSE06's gap of 4.9 eV, has (+2/+1) at 3.59 eV; (+1/0) at 3.72 eV. That puts (+2/+1) 1.26 eV and (+1/0) 1.14 eV below HSE06's conduction-band bottom.", "At a charge of +2, its 2 nearest Nb (at first 1.97 to 2.12 Å away) move about 0.25 Å outwards, and its nearest Zn (at first 2.03 Å away) moves about 0.45 Å outwards. At a charge of +1, with one unpaired electron and 73% of the atoms' spin on one Nb, its 2 nearest Nb (at first 1.97 to 2.12 Å away) move about 0.15 Å outwards, and its nearest Zn (at first 2.03 Å away) moves about 0.35 Å outwards. At a charge of 0, its 2 nearest Nb (at first 1.97 to 2.12 Å away) move about 0.1 Å outwards, and its nearest Zn (at first 2.03 Å away) moves about 0.65 Å inwards.", "At a charge of +1, DD-RSH-CAM leaves a force of 0.8 eV/Å, net of any in the perfect cell, on an atom, so that state might gain up to some tenths of an eV by relaxing.", "No run was made at a negative charge, since the search stops where PBEsol shows no level of the defect's own for more electrons, so such a state isn't ruled out."]}, "run_times": {"this_property": ["Our DFT code, r²SCAN DFPT permittivity and Born charges with their ground state (12 atoms, 72 k-points, further k-points of its own for the field's response): 11 s on 16 vCPUs (AMD EPYC).", "Our DFT code, RPA@r²SCAN dielectric matrix at one q-point with its ground state (12 atoms, 4 k-points, 1,255 empty bands, 150 eV screening cutoff): 21 s on 16 vCPUs (Intel Xeon).", "Our DFT code, DD-RSH-CAM single point (12 atoms, 40 k-points): 46 s on 16 vCPUs (Intel Xeon).", "Our DFT code, DD-RSH-CAM's screened stand-in single point with band energies (12 atoms, 40 k-points, bands at 6 k-points): 72 s on 16 vCPUs (Intel Xeon).", "Our DFT code, r²SCAN single point (12 atoms, 72 k-points): 16 s on 4 vCPUs (Intel Xeon Platinum 8259CL).", "Our DFT code, HSE06 single point with band energies (12 atoms, 40 k-points, bands at 6 k-points): 50 s on 16 vCPUs (AMD EPYC).", "Our DFT code, r²SCAN single point with band energies (12 atoms, 144 k-points, bands at 4 k-points): 14 s on 4 vCPUs (AMD EPYC).", "Our DFT code, r²SCAN DFPT Γ-point phonons, permittivity and Born charges with their ground state (12 atoms, 72 k-points, further k-points of its own for the field's response): 29 s on 16 vCPUs (AMD EPYC).", "pydefect, finite-size charge corrections, 10 runs: 2 to 3 s each on 4 vCPUs (AMD EPYC), summing to 25 s.", "Its runs, timed or not, include those on the perfect crystal, and the semilocal search for the defect's structures."]}}